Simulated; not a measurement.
{"formula": "CuC6H8O4·2H2O", "space_group": "P-1", "property": "band gap", "method": {"name": "HSE06, without phonons or spin–orbit coupling", "program": "dft", "known_error": "In our tests on nine magnetic oxides of copper, HSE06's gap was always wider than the measured one, by 1.4 eV on average."}, "notes": ["The least direct gap is taken within one spin.", "Excitations within a partly filled d shell can absorb light far below this gap.", "Coordinates of k are in the reciprocal axes of the conventional cell.", "The remaining notes are on the crystal's structure and ground state.", "r²SCAN binds monovalent Cu in oxides too weakly against divalent Cu and the metal, by about 0.1 eV for each Cu atom in our test against measurement. So it makes Cu₂O unstable against CuO and Cu, though the real one is stable.", "r²SCAN+rVV10 can choose the wrong magnetic order, or give one to a crystal that really has none."], "caution": "The crystal's structure or ground state is in some doubt; see the notes after the results.", "structure": {"cell": {"a": 3.719, "b": 4.735, "c": 11.396, "alpha": 82.76, "beta": 83.28, "gamma": 85.82}, "sites": [["Cu", "1a", 0, 0, 0], ["H", "2i", 0.1258, 0.7912, 0.4415], ["H", "2i", 0.2328, 0.6719, 0.6606], ["H", "2i", 0.2209, 0.4032, 0.3063], ["H", "2i", 0.2307, 0.3931, 0.0963], ["H", "2i", 0.3274, 0.2925, 0.5225], ["H", "2i", 0.4283, 0.0955, 0.1485], ["C", "2i", -0.0468, 0.5004, 0.3326], ["C", "2i", 0.0557, 0.3843, 0.5482], ["C", "2i", 0.1505, 0.2765, 0.7662], ["O", "2i", 0.0061, 0.6923, 0.1285], ["O", "2i", 0.376, 0.0777, 0.7448], ["O", "2i", 0.3348, 0.2041, 0.0755]], "relaxed_in": "r²SCAN+rVV10", "starting_structure": "a measured one from the Crystallography Open Database"}, "values": {"band_gap_eV": 4.09, "gap_type": "between opposite spins", "valence_top_at": "zone-boundary point k = (0.5, 0, 0)", "conduction_bottom_at": "zone-boundary point k = (0, 0.5, 0)", "least_direct_gap_eV": 4.63, "least_direct_gap_at": "zone-boundary point k = (0, 0.5, 0)", "sizes_of_the_largest_moments_within_atomic_spheres_μB": {"Cu": 0.76}}, "ground_state": {"method": "r²SCAN+rVV10", "program": "dft", "energy_above_hull_meV_per_atom": 115, "band_gap_eV": 1.73, "magnetic_order": "ferromagnetic", "kind_of_order_is_decided_in_this_method": false}, "notes_on_the_results": {"notes": ["The valence top is in the majority spin, and the conduction bottom in the other.", "The remaining notes are on the crystal's structure and ground state.", "Its volume ends 7% smaller than in the measured structure from which it began. The calculation leaves out thermal and zero-point expansion.", "The magnetic order is undecided, since the lowest states are too close to rank with confidence.", "The gap depends on the order: in r²SCAN+rVV10 and on the same k-points, another state, with opposed spins and no net moment, has a gap that is 0.20 eV wider."]}, "run_times": {"this_property": ["HSE06 single point with band energies (25 atoms, 36 k-points, bands at 6 k-points, spin-polarised): 37 s on 16 vCPUs (AMD EPYC)."]}}